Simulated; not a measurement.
{"molecule": "Ni(CO)4", "what": "The cross section and rate for the ionisation of tetracarbonylnickel by electrons, with its polarisability, in the gas", "formula": "C4NiO4", "ligands": {"CO": "carbonyl"}, "about": "Each species is calculated as one molecule in vacuum, in its lowest form found. Molecules are chosen to fill series, and some have never been made.", "series": ["The ions of M(CO)4, in the gas", "The ions of Ni(CO)3L (L neutral), in the gas", "The ions of Ni(CO)ₙ, in the gas", "The ions of Ni(CO)₄₋ₙ(PF3)ₙ, in the gas"], "method": {"structure": "The lowest form found of the neutral, a singlet, from starts that the learned potential OrbMol-v2 proposed. It was relaxed in ωB97X-D3(BJ), in PySCF.", "cross_section": "The binary-encounter-Bethe (BEB) model of Kim and Rudd (Phys. Rev. A 50, 3954), a formula with no fitted constant, on the binding and kinetic energies of Hartree–Fock orbitals from PySCF 2.15.1. Those are in def2-TZVP. The level with the largest share (98%) of the orbital that ωB97X-D3(BJ)'s ion lacks is moved to ωB97M-V's vertical ionisation energy, as is any that lies above that, and the others keep Hartree–Fock's energies, which are often too deep. The rates depend strongly on those levels, so they're rougher than the peak. It's the total over all the ions that a collision gives, but leaves out excitation followed by autoionisation. Orbitals of like energies are listed together. Atoms beyond Ne have that basis uncontracted, and SBKJC core potentials, after Huo and Kim (Chem. Phys. Lett. 319, 576). Ionisation from those cores is left out.", "on_G₀W₀'s_levels": "The same sum, on ωB97X-D3(BJ)'s orbitals in that basis, with their binding energies from PySCF's G₀W₀ (density-fitted, by analytic continuation), and with no level moved. Each estimates a band of the photoelectron spectrum, without spin–orbit coupling, though beyond about 20 eV a real band often breaks up into satellites. Levels that DFT puts deeper than 40 eV only keep DFT's energies, and are marked so. A level's make-up is Löwdin's, in the free atoms' orbitals.", "dipole_and_polarisability": "ωB97M-V without its VV10 term, in PySCF, with all electrons in x2c-TZVPPall and diffuse functions. The polarisability is the electronic part alone, from the dipole in small static fields."}, "checks_against_measurements": ["On 1 measured peak cross section of a transition metal's compound, BEB on Hartree–Fock's levels is off by 0.30 Å² (2.0%), but that is too few to judge. BEB on G₀W₀'s levels is off by 9.7%.", "The rates, and the cross sections away from the peak, aren't checked.", "On 23 measured first photoelectron bands of transition metals' compounds (mostly closed shells), G₀W₀ is off by a mean of 0.25 eV (2.6%) and at most 0.7 eV, which passes the limit of 5% that was set beforehand. Their deeper levels aren't checked.", "On 16 measured polarisabilities (of hydrides, halides, three metallocenes and OsO4), ωB97M-V is off by a mean of 0.31 Å³ (3.6%), which passes the limit of 6% that was set beforehand, as do its trends. It had no case like this one, so this counts as unchecked."], "doubts": ["Some of these results are doubtful; see the notes after them."], "vertical_ionisation_energy_eV": {"ωB97M-V": 8.4, "PBE0-D3(BJ)": 8.58, "r²SCAN-D4": 9.11, "B2GP-PLYP-D3(BJ)": 10.58, "CCSD(T)": 8.95}, "Hartree–Fock_orbitals_[binding_eV,kinetic_eV,electrons]": [[10.4, 165.2, 6, "moved to the ionisation energy"], [12.6, 203.4, 4], [17.3, 76.3, 6], [17.7, 54.5, 16], [19.0, 45.9, 2], [22.0, 71.9, 6], [22.5, 63.1, 2], [41.4, 78.1, 8], [85.8, 125.8, 6], [131.7, 66.3, 2], [309.8, 436.2, 8], [562.3, 794.4, 8]], "BEB_cross_section_Å²": {"10 eV": 0.269, "12 eV": 0.612, "15 eV": 1.16, "20 eV": 2.58, "30 eV": 6.53, "50 eV": 10.8, "70 eV": 12.6, "100 eV": 13.3, "200 eV": 12.2, "500 eV": 8.15, "1000 eV": 5.24}, "its_peak": {"eV": 110, "Å²": 13.4}, "BEB_rate_coefficient_for_Maxwellian_electrons_m³_per_s": {"kT = 2 eV": {"value": 3.1e-16, "with_the_methods'_highest_and_lowest_ionisation_energies": [9.1e-17, 3.1e-16]}, "kT = 3 eV": {"value": 1.9e-15, "with_the_methods'_highest_and_lowest_ionisation_energies": [9e-16, 1.9e-15]}, "kT = 5 eV": {"value": 1.2e-14, "with_the_methods'_highest_and_lowest_ionisation_energies": [7.7e-15, 1.2e-14]}, "kT = 10 eV": {"value": 6.6e-14, "with_the_methods'_highest_and_lowest_ionisation_energies": [5.5e-14, 6.6e-14]}}, "on_G₀W₀'s_levels": {"G₀W₀_levels_[binding_eV,kinetic_eV,electrons,make-up]": [[8.6, 167.1, 6, "62% Ni 3d"], [9.5, 203.9, 4, "86% Ni 3d"], [15.0, 80.3, 6, "32% C 2s, 24% C 2p"], [16.3, 55.3, 16, "67% O 2p, 30% C 2p"], [16.8, 52.6, 2, "42% O 2p, 23% C 2p"], [19.2, 72.6, 6, "56% O 2p, 20% O 2s"], [19.6, 57.2, 2, "32% O 2p, 28% C 2s"], [35.3, 79.3, 8, "57% O 2s"], [74.3, 125.7, 6, "99% Ni 3p", "DFT's"], [115.2, 66.1, 2, "96% Ni 3s", "DFT's"], [283.3, 435.4, 8, "99% C 1s", "DFT's"], [525.6, 793.7, 8, "100% O 1s", "DFT's"]], "BEB_cross_section_Å²": {"10 eV": 0.261, "12 eV": 0.736, "15 eV": 1.38, "20 eV": 3.68, "30 eV": 8.32, "50 eV": 13.0, "70 eV": 14.8, "100 eV": 15.5, "200 eV": 14.0, "500 eV": 9.24, "1000 eV": 5.91}, "its_peak": {"eV": 104, "Å²": 15.5}, "BEB_rate_coefficient_for_Maxwellian_electrons_m³_per_s": {"kT = 2 eV": 3.6e-16, "kT = 3 eV": 2.4e-15, "kT = 5 eV": 1.5e-14, "kT = 10 eV": 8.4e-14}, "agreement": "Its first level, at 8.55 eV, is 1% above ωB97M-V's vertical ionisation energy without its spin–orbit shift. Its peak is 16% above that on Hartree–Fock's levels, and its rate at kT = 3 eV is 25% above theirs."}, "in_ωB97M-V": {"dipole_moment_D": 0.0, "mean_polarisability_Å³": 12.9}, "atoms_in_ωB97X-D3(BJ)_Å": "Ni 0.000 0.000 0.000; C -0.248 -1.306 -1.267; O -0.400 -2.110 -2.051; C -1.617 0.770 0.409; O -2.615 1.244 0.661; C 0.725 -0.744 1.514; O 1.174 -1.202 2.449; C 1.142 1.278 -0.659; O 1.849 2.065 -1.066", "notes_on_the_results": {"doubts": ["ωB97M-V is 0.55 eV from CCSD(T) for the vertical ionisation energy, so the main value is unsure.", "CCSD(T) is unsure, since its triples move it by 1.01 eV for the vertical ionisation energy.", "The double hybrid lies 1.47 eV outside the other functionals' range for the vertical ionisation energy. Either side may be wrong, as where one determinant describes a species badly."]}, "run_times": ["ωB97X-D3(BJ) relaxations of a neutral species, with its vibrations, and its single points in four functionals and with spin–orbit coupling, and its ions at that structure, its Hartree–Fock orbitals and its dipole in small fields, in PySCF (9 atoms): 1,003 s on 8 vCPUs (AMD EPYC).", "ωB97X-D3(BJ) single points of a neutral and its cation, with the neutral's Hartree–Fock orbitals and G0W0 levels, in PySCF (9 atoms): 87 s on 8 vCPUs (AMD EPYC)."]}